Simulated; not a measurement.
{"formula": "CeRu2P2", "space_group": "I4/mmm", "property": "orbital make-up of the electronic states", "method": {"name": "r²SCAN, with Löwdin's projections of the states", "program": "our DFT code", "known_error": "In our tests on 61 crystals, our DFT code and VASP agreed within 0.05 eV on a centre and 1 point on a share nine times in ten, but another choice of orbitals often changes a share by 10 to 60% of itself, and typically moves a centre by 0.1 eV, or by 0.3 for an early metal's d and 0.7 for a metal's p."}, "notes": ["Our DFT code projects the states on free atoms' orbitals, made orthogonal by Löwdin's method, and our own script averages over energy, so counts and shares are approximate.", "A shell's centre is the mean energy of the middle 80% of its filled states, over all its element's atoms, and its marks are the means around their 10% and 90% points. Its count includes its share of the bonds, so a formally empty shell has one too.", "Energies are from the Fermi level, and states are counted down to −12 eV, or −17 for Ce 5d and P 3p. A shell may have gaps between its marks, so its centre is a mean and needn't be a level. Weight in a distant band can pull a mark far out, and the centre too.", "Densities of states are of both spins, and are converged to about 5%, except beside narrow peaks and in dips. Those at the Fermi level are averaged over about 0.1 eV, so beside a steep edge they take in its tail.", "The rest of the states lies in shells that aren't named, such as most elements' outer s, or in no orbital, as between the atoms. Most metals' empty p shells aren't projected on, so their neighbours' counts and shares take in part of that weight.", "The d shell of Ce is wide enough to take in part of the neighbours' states, so its weight in the filled states and at the Fermi level can be too high.", "These states are calculated without spin–orbit coupling, which would split Ce 4f.", "The remaining notes are on the crystal's structure and ground state.", "r²SCAN leaves the 4f electron of trivalent Ce at the Fermi level, which can make an insulator a metal. A partly filled 4f shell has several states in r²SCAN, and a calculation can end in one that is up to 0.1 eV per atom above the lowest.", "r²SCAN can give a metal moments that are too large, or that the real one lacks, and can choose the wrong order."], "caution": "The crystal's structure or ground state is in some doubt; see the notes after the results.", "structure": {"cell": {"a": 4.059, "c": 9.802}, "sites": [["Ce", "2a", 0, 0, 0], ["Ru", "4d", 0, 0.5, 0.25], ["P", "4e", 0, 0, 0.3714]], "relaxed_in": "r²SCAN", "starting_structure": "a calculated one from the Materials Project"}, "values": {"filled_shells": {"Ce 5d": {"electrons_per_atom": 2.3, "centre_eV": -3.34, "lower_mark_eV": null, "upper_mark_eV": -0.5}, "Ce 4f": {"electrons_per_atom": 1.1, "centre_eV": -0.67, "lower_mark_eV": -3.0, "upper_mark_eV": -0.1}, "Ru 4d": {"electrons_per_atom": 7.4, "centre_eV": -3.27, "lower_mark_eV": -6.1, "upper_mark_eV": -1.2}, "P 3p": {"electrons_per_atom": 3.3, "centre_eV": -5.28, "lower_mark_eV": -7.0, "upper_mark_eV": -2.3}}, "states_at_the_fermi_level_per_eV_per_atom": 0.61, "mean_states_per_eV_per_atom_in_ranges_from_the_fermi_level": {"−1.5 to 0 eV": 0.59, "−0.3 to 0 eV": 0.55, "0 to 0.3 eV": 1.27, "0 to 1.5 eV": 2.06}, "shares_at_the_fermi_level_percent": {"Ce 4f": 51, "Ru 4d": 23, "Ce 5d": 13, "P 3p": 8, "the rest": 5}, "states_at_the_fermi_level_per_eV_per_atom_of_its_element": {"Ce 5d": 0.4, "Ce 4f": 1.56, "Ru 4d": 0.35, "P 3p": 0.12}}, "ground_state": {"method": "r²SCAN", "program": "our DFT code", "energy_above_hull_meV_per_atom": 0, "magnetic_order": "ferromagnetic", "kind_of_order_is_decided_in_this_method": false}, "notes_on_the_results": {"notes": ["Part of Ce 5d lies far down, among the s bands, which pull its lower mark down to −9.4 eV, so that isn't given as a value.", "Within 1.5 eV of the Fermi level the density of states, per eV and atom and averaged over about 0.1 eV, is highest (3.61) at +1.05 eV. It stays above half of that from +0.68 to +1.38 eV. Within 1.5 eV of the Fermi level it is lowest (0.43) at −0.90 eV.", "The remaining notes are on the crystal's structure and ground state.", "Learned potentials relaxed some other structures of this formula and put them higher, and DFT didn't calculate them, so one may still be lower.", "The magnetic order is undecided, since the lowest states are too close to rank with confidence."]}, "run_times": {"this_property": ["Our DFT code, r²SCAN single point with density of states (5 atoms, 10×10×10 k-mesh, 18×18×18 k-mesh for the density of states, spin-polarised): 24 s on 16 vCPUs (AMD EPYC)."]}}